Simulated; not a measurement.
{"formula": "TaNiRhPd", "space_group": "Pmmm", "property": "electric field gradients and quadrupole couplings", "method": {"name": "r²SCAN", "program": "our DFT code", "known_error": "In our tests on 74 crystals, 83 quadrupole couplings of various elements lay typically 10% from the measured ones, and within 25% four times in five, though small ones can be far off."}, "notes": ["The gradients are for atoms at rest. Vzz is the tensor's principal value of largest size. A coupling is the size of eQVzz/h, for the isotope's tabulated quadrupole moment Q (Stone, IAEA, INDC(NDS)-0833, 2021).", "Spin–orbit coupling is left out, which can move the gradients at and beside Ta. In our tests it moved some heavy elements' by next to nothing, and Bi's in Bi₂Se₃ by over half.", "The gradient at Pd is what is left of large parts that cancel. In our repeats of gradients over 0.3 × 10²¹ V/m² that passed our other checks, our DFT code's and VASP's sizes differed by over a quarter at 3 of 36 sites of Pd and 12 of 55 of Pt.", "The gradient at Ni is less sure than the known error says. In our repeats of gradients over 0.3 × 10²¹ V/m² that passed our other checks, our DFT code's and VASP's sizes differed by over a quarter at 17 of 48 sites of Ni and 12 of 44 of Ir, against 4% of all others."], "caution": "Some of these results are doubtful; see the notes after them.", "structure": {"cell": {"a": 3.741, "b": 3.761, "c": 3.961}, "sites": [["Ta", "1a", 0, 0, 0], ["Ni", "1d", 0.5, 0, 0.5], ["Rh", "1f", 0.5, 0.5, 0], ["Pd", "1g", 0, 0.5, 0.5]], "relaxed_in": "r²SCAN", "starting_structure": "a calculated one from the Alexandria database"}, "values": {"sites": {"Ta": {"Vzz_1e21_V_per_m2": 1.56, "asymmetry": 0.69, "isotope": "181Ta", "quadrupole_coupling_size_MHz": 120, "highest_NQR_line_MHz": 24.4}, "Ni": {"Vzz_1e21_V_per_m2": -4.48, "asymmetry": 0.15, "Vzz_axis": "along b", "isotope": "61Ni", "quadrupole_coupling_size_MHz": 17.5, "highest_NQR_line_MHz": 8.81}, "Rh": {"Vzz_1e21_V_per_m2": -8.23, "asymmetry": 0.34}, "Pd": {"Vzz_1e21_V_per_m2": 6.46, "asymmetry": 0.97, "isotope": "105Pd", "quadrupole_coupling_size_MHz": 103, "highest_NQR_line_MHz": 27.4}}}, "ground_state": {"method": "r²SCAN", "program": "our DFT code", "energy_above_hull_meV_per_atom": 38, "magnetic_order": "none"}, "notes_on_the_results": {"notes": ["By Löwdin's projections, Ni's d orbitals hold 8.84 electrons, and dxy + dx²−y² − (dxz + dyz)/2 − dz² is −0.09, with z along the axis of Vzz. These counts move charge from anions to cations, so they compare only between sites with like neighbours, and to about 0.03 electron. A positive imbalance makes Vzz more positive, but uneven p orbitals, which aren't counted, often outweigh it.", "At Ta, Rh and Pd, a coarser mesh of k-points may change the gradient by up to a quarter, or by 0.04 × 10²¹ V/m² where it is small.", "Where the asymmetry is near 1, Vzz's sign and axis say little."]}, "run_times": {"this_property": ["Our DFT code, r²SCAN single point with electric field gradients, 2 runs (4 atoms): 16 s (7,072 k-points) and 32 s (17,640 k-points) on 16 vCPUs (AMD EPYC).", "Our DFT code, r²SCAN single point (4 atoms, 3,718 k-points): 47 s on 4 vCPUs (AMD EPYC).", "Together these used 16 vCPU-minutes."]}}